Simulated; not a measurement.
{"formula": "Sr3GaP3", "space_group": "Cmce", "property": "Seebeck coefficient against doping and temperature", "of": {"carriers": "holes"}, "method": {"name": "Boltzmann equation at a constant relaxation time, on r²SCAN's bands with spin–orbit coupling and without rVV10", "program": "The DFT code and BoltzTraP2 26.3.1", "known_error": "In our only tests with gaps over 1 eV in r²SCAN, on three oxides and TiCoSb, whose gaps reach 2.2 eV, it fell short of all 14 measured coefficients, typically by a third. Our checks add no k-points between the lines that a note describes, so a value can occasionally be off by several times what they show, above all where many bands cross near an edge, as in a supercell."}, "notes": ["Each mass is that of one parabolic band with as many holes and the same conductivity or Seebeck coefficient. Those are of the holes alone, and count the undoped crystal's own among them.", "The values without an axis are for grains of all orientations side by side.", "While one sign of carrier conducts, the coefficient depends on how the relaxation time changes with energy, and not on its length. The second set of values has scattering in proportion to the density of states, which in doped crystals missed measurements by more, nearly always falling short, and sometimes had the wrong sign.", "Doping only moves the Fermi level in the static crystal's bands, which is crude at 10²¹ per cm³. Phonon drag and polarons are left out, and whether the crystal can be so doped or so heated isn't calculated."], "caution": "Some of these results are doubtful; see the notes after them.", "structure": {"cell": {"a": 18.733, "b": 6.382, "c": 12.385}, "sites": [["Sr", "8f", 0, 0.1781, 0.1492], ["Sr", "16g", 0.1764, 0.1901, 0.8692], ["Ga", "8d", 0.4138, 0, 0], ["P", "8f", 0, 0.2042, 0.3983], ["P", "16g", 0.1588, 0.2044, 0.6199]], "relaxed_in": "r²SCAN+rVV10", "starting_structure": "a measured one from the Crystallography Open Database"}, "values": {"net_doping_per_cm3": [1e+18, 1e+19, 1e+20, 1e+21], "seebeck_coefficient_microvolt_per_K": {"300 K": [488, 296, 143, 63], "600 K": [633, 436, 253, 115], "900 K": [575, 515, 324, 156]}, "seebeck_coefficient_with_scattering_by_density_of_states_microvolt_per_K": {"300 K": [407, 215, 58, 0], "600 K": [522, 326, 142, 19], "900 K": [227, 398, 211, 54]}, "seebeck_coefficient_by_axis_microvolt_per_K": {"a": {"300 K": [514, 322, 165, 67], "600 K": [657, 460, 273, 118], "900 K": [562, 530, 337, 161]}, "b": {"300 K": [522, 331, 179, 77], "600 K": [676, 479, 292, 136], "900 K": [608, 548, 355, 176]}, "c": {"300 K": [471, 278, 121, 46], "600 K": [600, 404, 221, 92], "900 K": [555, 483, 293, 131]}}, "conductivity_over_relaxation_time_1e18_per_ohm_m_s": {"300 K": [0.034, 0.33, 2.8, 18], "600 K": [0.024, 0.24, 2.2, 16], "900 K": [0.019, 0.17, 1.6, 13]}, "conductivity_over_relaxation_time_by_axis_1e18_per_ohm_m_s": {"a": {"300 K": [0.015, 0.15, 1.4, 12], "600 K": [0.013, 0.13, 1.2, 10], "900 K": [0.012, 0.1, 0.98, 8.2]}, "b": {"300 K": [0.021, 0.21, 2.2, 22], "600 K": [0.021, 0.21, 2.1, 19], "900 K": [0.02, 0.18, 1.8, 16]}, "c": {"300 K": [0.066, 0.64, 4.8, 21], "600 K": [0.038, 0.37, 3.3, 18], "900 K": [0.026, 0.23, 2.1, 14]}}, "undoped_seebeck_coefficient_microvolt_per_K": {"600 K": -269, "900 K": -251}, "undoped_seebeck_coefficient_with_scattering_by_density_of_states_microvolt_per_K": {"600 K": -656, "900 K": -503}, "undoped_seebeck_coefficient_by_axis_microvolt_per_K": {"a": {"600 K": -418, "900 K": -298}, "b": {"600 K": -319, "900 K": -238}, "c": {"600 K": -158, "900 K": -236}}, "undoped_conductivity_over_relaxation_time_1e18_per_ohm_m_s": {"600 K": 0.00024, "900 K": 0.012}, "undoped_conductivity_over_relaxation_time_by_axis_1e18_per_ohm_m_s": {"a": {"600 K": 0.00016, "900 K": 0.0082}, "b": {"600 K": 0.00023, "900 K": 0.012}, "c": {"600 K": 0.00032, "900 K": 0.015}}, "undoped_carriers_of_each_sign_per_cm3": {"600 K": 3400000000000000.0, "900 K": 2.1e+17}, "fermi_level_below_the_valence_band_top_eV": {"300 K": [-0.08, -0.02, 0.06, 0.21], "600 K": [-0.24, -0.12, 0.01, 0.18], "900 K": [-0.43, -0.26, -0.08, 0.13]}, "conductivity_mass_in_electron_masses": {"300 K": [0.83, 0.85, 1.0, 1.5], "600 K": [1.2, 1.2, 1.3, 1.8], "900 K": [1.7, 1.7, 1.7, 2.2]}, "seebeck_mass_in_electron_masses": {"300 K": [0.96, 0.98, 1.2, 2.1], "600 K": [1.5, 1.5, 1.6, 2.1], "900 K": [1.9, 1.9, 1.9, 2.1]}, "highest_power_factor_over_relaxation_time_1e10_W_per_m_K2_s": {"300 K": 7.8, "600 K": 21, "900 K": 31}, "doping_at_that_power_factor_per_cm3": {"300 K": 6e+20, "600 K": 7e+20, "900 K": 9e+20}, "seebeck_coefficient_at_that_power_factor_microvolt_per_K": {"300 K": 80, "600 K": 133, "900 K": 161}, "with_a_coefficient_of_at_least_100_microvolt_per_K": {"highest_power_factor_over_relaxation_time_1e10_W_per_m_K2_s": {"300 K": 7.3}, "doping_at_that_power_factor_per_cm3": {"300 K": 3e+20}, "seebeck_coefficient_at_that_power_factor_microvolt_per_K": {"300 K": 100}}, "gap_of_these_bands_eV": 1.0}, "ground_state": {"method": "r²SCAN+rVV10", "program": "dft", "energy_above_hull_meV_per_atom": 0, "magnetic_order": "none"}, "notes_on_the_results": {"notes": ["The undoped crystal's own electrons and holes change the coefficient by 10 μV/K or more up to 10¹⁸ per cm³ at 900 K, and the second set's often at heavier doping and lower temperature too. Those values hang on the gap, and on giving electrons and holes the same relaxation time. r²SCAN usually makes a gap too narrow. HSE06 gives these bands a gap of 1.37 eV.", "The bands have a gap of 1.00 eV, against a gap of 1.01 eV without spin–orbit coupling.", "The sums count the calculated bands' states within 1.2 eV of the band edges, with BoltzTraP2's limit on the Fermi function's argument (fd._FD_XMAX) set to 60. For the second set, our script finds the mean squared velocity at each energy in bins of 0.005 meV, on up to eight randomly shifted k-meshes.", "BoltzTraP2 interpolated the bands from 405 k-points that symmetry leaves distinct, and misses further points near the edges by about 1 meV. The crystal's lattice planes lie up to 12.4 Å apart, so each k-point near a band edge was put on a line of 16 across the zone, at right angles to those planes. As a check, the sums were repeated with lines of half as many, and with a Fourier series that is smoother from one line to the next, each time with other random shifts. That changes the given tables of Seebeck coefficients and conductivities by 4% or less, with a coefficient's size taken as at least 86 μV/K and at most 500.", "The undoped values hang on the gap, and the coefficient above all on the assumption that electrons and holes have the same relaxation time. At 600 K they hold only for a perfect crystal, since a real one's defects can outnumber so few carriers. At 300 K so few carriers cross the gap that they aren't given.", "The highest power factor is sought among the dopings of 10¹⁷ to 10²¹ per cm³ that give the coefficient the carriers' own sign, and leave the Fermi level within 0.5 eV of the gap. At 300 K its coefficient is under 100 μV/K in size, so the carriers' own conduction of heat would leave a poor thermoelectric.", "The remaining notes are on the crystal's structure and ground state.", "Learned potentials relaxed some other structures of this formula and put them higher, and DFT didn't calculate them, so one may still be lower.", "At its size, the gap in r²SCAN+rVV10 is typically 20 to 40% too narrow, by our tests, and can be under half the real one."]}, "run_times": {"this_property": ["r²SCAN single point (28 atoms, 12 k-points): 9 s on 4 vCPUs (AMD EPYC).", "r²SCAN single point (28 atoms, 48 k-points): 8 s on 16 vCPUs (AMD EPYC).", "r²SCAN single point with band energies (28 atoms, 12 k-points, bands at 31 k-points): 15 s on 16 vCPUs (AMD EPYC).", "r²SCAN single point with band energies (28 atoms, 12 k-points, bands at 4 k-points): 13 s on 4 vCPUs (AMD EPYC).", "r²SCAN+SOC single point with band energies, 3 runs (28 atoms, 12 k-points): from 21 s (bands at 17 k-points) to 53 s (bands at 58 k-points) on 16 vCPUs (AMD EPYC), summing to 1.9 min.", "r²SCAN+SOC single point with band energies, 2 runs (28 atoms, 12 k-points): 7.1 min (bands at 163 k-points) and 8.0 min (bands at 162 k-points) on 16 vCPUs (Intel Xeon).", "BoltzTraP2, band interpolation and Boltzmann transport, 3 runs (28 atoms, 21 bands): from 10 s to 11 s (both of those: 405 irreducible k-points) on 4 vCPUs (AMD EPYC), summing to 32 s.", "Together these used 4.7 vCPU-hours."]}}